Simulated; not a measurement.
{"formula": "Pb5S2Br6", "space_group": "C2/m", "property": "Bader charges", "method": {"name": "r²SCAN+rVV10, with Bader's analysis of the density", "program": "our DFT code", "known_error": "In our tests on over 100 crystals, our DFT code's and VASP's mean charges of an element differed by 0.01 e in the median, and by about 0.3 e at most, in perchlorates, where our DFT code's match a calculation with all the electrons."}, "notes": ["Sites are numbered by element in the order of the structure's list, and are given only where an element's atoms differ by 0.05 e or more.", "A Bader charge is not an oxidation state: in a salt it's usually smaller, and in an alloy it also counts how the atoms share the space.", "Our own script averages the atoms' charges, and gives any maximum of the density on a bond between two like atoms of a non-metal or metalloid to those atoms.", "The values leave out spin–orbit coupling.", "The remaining notes are on the crystal's structure and ground state.", "Without spin–orbit coupling, the gap in r²SCAN+rVV10 of a halide of Tl or Pb is typically about 10% too narrow.", "With spin–orbit coupling a gap in r²SCAN+rVV10 is usually too narrow, so it needn't be nearer the real one than the gap without."], "caution": "The crystal's structure or ground state is in some doubt; see the notes after the results.", "values": {"mean_charges_e": {"Pb": 1.14, "S": -0.93, "Br": -0.64}, "charges_of_unlike_sites_e": {"Pb1": 1.19, "Pb2": 1.06, "Pb3": 1.18}, "mean_basin_volumes_Å3": {"Pb": 25.8, "S": 26.1, "Br": 37.1}}, "structure": {"cell": {"a": 13.662, "b": 4.271, "c": 14.028, "beta": 99.52}, "sites": [["Pb", "2a", 0, 0, 0], ["Pb", "4i", 0.1193, 0, 0.4555], ["Pb", "4i", 0.2099, 0, 0.7722], ["S", "4i", 0.2792, 0, 0.6017], ["Br", "4i", 0.1268, 0, 0.1966], ["Br", "4i", 0.3659, 0, 0.06], ["Br", "4i", 0.4242, 0, 0.3467]], "relaxed_in": "r²SCAN+rVV10", "starting_structure": "a calculated one, made by putting other elements into a structure from the Materials Project or the Crystallography Open Database and relaxing it with the learned potential PET-OMat"}, "ground_state": {"method": "r²SCAN+rVV10", "program": "our DFT code", "energy_above_hull_meV_per_atom": 14, "magnetic_order": "none"}, "notes_on_the_results": {"notes": ["The remaining notes are on the crystal's structure and ground state.", "The crystal's relaxation moved far from the starting structure."]}, "run_times": {"this_property": ["Our DFT code, r²SCAN+rVV10 single point with Bader charges (13 atoms, 108 k-points): 7 s on 16 vCPUs (AMD EPYC)."]}}